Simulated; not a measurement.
{"formula": "ScAuIn", "space_group": "P-62c", "property": "Mössbauer parameters", "of": {"nucleus": "197Au"}, "method": {"name": "r²SCAN", "program": "dft", "known_error": "Those of linear gold(I) were 11 to 38% too small, and those of square-planar gold(III) up to 1.9 mm/s off, most of all where the measured one is near zero."}, "notes": ["Spin–orbit coupling is left out, which can move the gradients at and beside Au and In. In our tests it moved some heavy elements' by next to nothing, and Bi's in Bi₂Se₃ by over half.", "The line was fitted to shifts from −1.47 to +2.45 mm/s, so one outside that range may be further off."], "caution": "Some of these results are doubtful; see the notes after them.", "values": {"sites": {"Au1": {"isomer_shift_mm_per_s": null, "quadrupole_splitting_mm_per_s": 2.37, "Vzz_1e21_V_per_m2": 22.3, "asymmetry": 0, "Vzz_axis": "along c"}, "Au2": {"isomer_shift_mm_per_s": null, "quadrupole_splitting_mm_per_s": 0.81, "Vzz_1e21_V_per_m2": 7.62, "asymmetry": 0, "Vzz_axis": "along c (towards a neighbouring Au)"}}}, "structure": {"cell": {"a": 7.636, "c": 7.262}, "sites": [["Sc", "6h", 0.0166, 0.4038, 0.25], ["Au", "2b", 0, 0, 0.25], ["Au", "4f", "1/3", "2/3", 0.5338], ["In", "6g", 0.7247, 0, 0]], "relaxed_in": "r²SCAN", "starting_structure": "a guess, made by putting other elements into another crystal's structure, and relaxing or resizing it with learned potentials"}, "ground_state": {"method": "r²SCAN", "program": "dft", "energy_above_hull_meV_per_atom": 0, "magnetic_order": "none"}, "notes_on_the_results": {"notes": ["The parameters are for atoms at rest. Velocities are for the γ ray of 77.3 keV. The splitting has the sign of eQVzz, for the ground level's tabulated quadrupole moment Q of +547 mb (Stone, IAEA, INDC(NDS)-0833, 2021). A site's number counts its element's sites in the structure's order.", "At Au1 the isomer shift comes out as +4.42 mm/s.", "At Au2 the isomer shift comes out as +4.30 mm/s.", "At Au2, a coarser mesh of k-points changes the quadrupole splitting by 0.07 mm/s.", "By Löwdin's projections in the DFT code, Au1's d orbitals hold 9.56 electrons, and dxy + dx²−y² − (dxz + dyz)/2 − dz² is −0.01, with z along the axis of Vzz; Au2's d orbitals hold 9.56 electrons, and dxy + dx²−y² − (dxz + dyz)/2 − dz² is −0.04, with z along the axis of Vzz. These counts move charge from anions to cations, so they compare only between sites with like neighbours, and to about 0.03 electron. A positive imbalance makes Vzz more positive, but uneven p orbitals, which aren't counted, often outweigh it.", "The isomer shift is against a source in Pt, from the density at the nucleus by a straight line that is fitted to the measured shifts of 12 sites. It misses those by nearly a fifth of their range, so the shift isn't given as a value.", "The remaining notes are on the crystal's structure and ground state.", "Learned potentials relaxed some other structures of this formula and put them higher, and DFT didn't calculate them, so one may still be lower."]}, "run_times": {"this_property": ["r²SCAN single point with electric field gradients (18 atoms, 9×9×9 k-mesh): 2.1 min on 4 vCPUs (Intel Xeon).", "r²SCAN single point with electric field gradients on a coarser k-mesh as a check (18 atoms, 7×7×7 k-mesh): 92 s on 4 vCPUs (Intel Xeon).", "r²SCAN single point (18 atoms, 7×7×7 k-mesh): 37 s on 16 vCPUs (Intel Xeon).", "Together these used 25 vCPU-minutes."]}}